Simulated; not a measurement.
{"formula": "Cs2CoSiO4", "space_group": "Cmc2_1", "property": "a calculation that gave no result", "of": {"calculation": "magnetocrystalline anisotropy", "settings": {"functional": "r2SCAN", "self-consistent": false}}, "method": {"name": "magnetocrystalline anisotropy, for the crystal as relaxed in r²SCAN+U (U = 2.3 eV on Co)", "program": "dft"}, "notes": ["The remaining notes are on the crystal's structure and ground state.", "In our tests on oxides, the gap in r²SCAN with a U missed measured ones by 0.5 eV on average, and was about as often too wide as too narrow.", "r²SCAN+U can choose the wrong magnetic order, or give one to a crystal that really has none."], "structure": {"cell": {"a": 5.84, "b": 12.488, "c": 8.148}, "sites": [["Cs", "4a", 0, 0.0742, 0], ["Cs", "4a", 0, 0.4068, 0.8536], ["Co", "4a", 0, 0.2069, 0.5788], ["Si", "4a", 0, 0.3025, 0.2929], ["O", "4a", 0, 0.1731, 0.3347], ["O", "4a", 0, 0.3554, 0.479], ["O", "8b", 0.2277, 0.3408, 0.1925]], "relaxed_in": "r²SCAN+U (U = 2.3 eV on Co)", "starting_structure": "a measured one from the Crystallography Open Database"}, "ground_state": {"method": "r²SCAN+U", "program": "dft", "energy_above_hull_meV_per_atom": 0, "magnetic_order": "antiferromagnetic"}, "notes_on_the_results": {"notes": ["The anisotropy is not settled, since the spins' response to spin–orbit coupling comes out unstable. An unstable response may be the method's fault, or the calculated collinear order may be no minimum."]}, "run_times": {"this_calculation": ["r²SCAN single point with force-theorem magnetic anisotropy, stopped by an error, 3 runs (32 atoms, 24 k-points, spin-polarised): 2.4 to 8.8 min each on 16 vCPUs, summing to 14 min."]}}